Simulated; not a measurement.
{"formula": "K4La3NpS8", "space_group": "R-3m", "property": "relaxed structure and formation energy", "method": {"name": "r²SCAN+rVV10", "program": "dft", "known_error": "On compounds of Pa to Cm in our tests, with or without rVV10, it missed over 50 measured formation enthalpies by 0.07 to 0.08 eV per atom and 147 volumes by 2.2% on average."}, "notes": ["A learned potential took the relaxation's first steps, and DFT finished it. No distortion of lower symmetry was looked for, except any that an order of spins or orbitals brings, so the crystal may be unstable against one.", "The values with spin–orbit coupling rest on a further run, with no atom moved and the spins started along c. All the others leave it out. With Pa to Cm we haven't tested the coupling's effect on the formation energy against measurement, and it can differ much between functionals and between programs.", "The hull is built from a list of measured and predicted phases of these elements, in the same method. Most of those were relaxed by a learned potential and then loosely by DFT, which in a few left the potential's cell as it was.", "In our tests the cohesive energies of Th to Cm missed by up to 1 eV per atom.", "A label such as K1 counts that element's sites, in the structure's order.", "The formation energy is relative to bcc K, double hcp La, α-Np and orthorhombic S₈.", "Our list of phases has no other structure of this formula, so none was compared.", "A partly filled 5f shell has several states in r²SCAN, and a calculation can end in one that is up to 0.1 eV per atom above the lowest, with another gap and another ranking of the magnetic orders.", "The moments on neptunium are the spins alone, without the orbital moment, which opposes the spin and is usually as large or larger. The real moments on neptunium, and their order, may be quite different, or they may vanish.", "Neptunium has no stable isotope, so this crystal is radioactive.", "With spin–orbit coupling a gap in r²SCAN+rVV10 is usually too narrow, so it needn't be nearer the real one than the gap without.", "r²SCAN+rVV10 can choose the wrong magnetic order, or give one to a crystal that really has none."], "caution": "Some of these results are doubtful; see the notes after them.", "values": {"formation_energy_eV_per_atom": -2.139, "energy_above_hull_meV_per_atom": 0, "cohesive_energy_eV_per_atom": 5.01, "band_gap_eV": 1.13, "density_g_per_cm3": 3.92, "volume_Å3_per_atom": 28.26, "magnetic_order": "ferromagnetic", "kind_of_order_is_decided_in_this_method": false, "net_moment_μB_per_formula_unit": 4.0, "formation_energy_with_spin_orbit_eV_per_atom": -2.127, "band_gap_with_spin_orbit_eV": 0.89, "dimensions_of_bonding": 3, "is_polar": false, "nearest_neighbours_Å": {"Np–S": 2.85, "La–S": 2.9, "K–S": 3.21}, "neighbours": {"K1": "6 S at 3.26 Å [KS₆ octahedron, angles 83 to 97°]", "K2": "6 S at 3.21 Å [KS₆ octahedron, angles 81 to 99°]", "La": "6 S at 2.90 Å [LaS₆ octahedron, angles 84 to 96°]", "Np": "6 S at 2.85 Å [NpS₆ octahedron, angles 86 to 94°]", "S1": "3 La at 2.90 Å and 3 K at 3.21 Å", "S2": "1 Np at 2.85 Å, 2 La at 2.90 Å and 3 K (2 at 3.21 and 1 at 3.26 Å)"}, "lowest_mixture_of_other_formulas": [{"formula": "KLaS2", "space_group": "R-3m", "share_of_atoms": 0.75, "formation_energy_eV_per_atom": -2.205, "structure_is_from": "the Materials Project"}, {"formula": "KNpS2", "space_group": "R-3m", "share_of_atoms": 0.25, "formation_energy_eV_per_atom": -1.941, "structure_is_from": "Alexandria"}], "energy_above_that_mixture_meV_per_atom": 0}, "structure": {"cell": {"a": 8.486, "c": 21.755}, "sites": [["K", "3a", 0, 0, 0], ["K", "9e", 0.5, 0, 0], ["La", "9d", 0.5, 0, 0.5], ["Np", "3b", 0, 0, 0.5], ["S", "6c", 0, 0, 0.2378], ["S", "18h", 0.1639, 0.8361, 0.57]], "relaxed_in": "r²SCAN+rVV10", "before_relaxation": {"source": "a calculated one from the Alexandria database", "space_group": "R-3m", "cell": {"a": 8.512, "c": 22.082}, "sites": [["K", "3a", 0, 0, 0], ["K", "9e", 0.5, 0, 0], ["La", "9d", 0.5, 0, 0.5], ["Np", "3b", 0, 0, 0.5], ["S", "6c", 0, 0, 0.2365], ["S", "18h", 0.1627, 0.8373, 0.5685]]}}, "notes_on_the_results": {"notes": ["Through its 6 S, La shares edges with 4 La and 2 Np. Through its 6 S, Np shares edges with 6 La. That count leaves out K.", "The magnetic order is undecided, since the lowest states are too close to rank with confidence.", "The gap depends on the order: in r²SCAN+rVV10 and on the same k-points, another state, with opposed spins and no net moment, has a gap that is 0.08 eV wider.", "Whether the band gap is direct is left open, since the calculated cell is nearly 4 copies of a smaller one, whose bands it folds together. r²SCAN puts the filled 5f levels of neptunium too high and the empty ones too low, so the real gap may be much wider than r²SCAN's.", "A run with spin–orbit coupling can settle in several states, so it was started both afresh and from the saved density of a run without the coupling. The start from the density gives the values with the coupling, since it ended 77 meV per Np atom below the fresh start, which had a gap of 0.83 eV. These starts can't rule out a still lower state. Each run that read the density was on the DFT code, and its time includes a repeat of the run that saved it."]}, "run_times": {"relaxation_and_ground_state": ["The learned potential PET-OMat, first guess at the structure, which DFT may not use (16 atoms): 7 s on 4 vCPUs (Intel Xeon).", "r²SCAN+rVV10 single point, 3 runs (16 atoms, spin-polarised): from 51 s (3×3×3 k-mesh) to 62 s (16 k-points, light settings) on 4 vCPUs, summing to 2.8 min.", "r²SCAN+rVV10 single point, 8 runs (spin-polarised): from 20 s (16 atoms, 4×4×4 k-mesh, light settings) to 3.2 min (64 atoms, 16 k-points, light settings) on 16 vCPUs, summing to 11 min.", "r²SCAN+rVV10 relaxation (16 atoms, 3×3×3 k-mesh, spin-polarised, 6 steps): 40 s on 16 vCPUs (AMD EPYC).", "r²SCAN+rVV10 single point with band energies, 3 runs (16 atoms, spin-polarised): from 36 s (16 k-points, bands at 9 k-points) to 71 s (98 k-points, bands at 35 k-points) on 16 vCPUs (Intel Xeon), summing to 2.6 min.", "r²SCAN+rVV10+SOC single point with band energies, 2 runs (16 atoms, 16 k-points): 1.8 min (bands at 9 k-points) and 1.8 min (with a search for the band edges over many further k-points) on 16 vCPUs.", "r²SCAN+rVV10+SOC single point with band energies, 2 runs (16 atoms, 16 k-points): 7.7 min (bands at 9 k-points) and 13 min (with a search for the band edges over many further k-points) on 4 vCPUs (Intel Xeon).", "Together these used 6.3 vCPU-hours."]}}